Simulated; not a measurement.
{"molecule": "C2HF", "what": "The cross section and rate for the ionisation of fluoroacetylene by electrons, with its polarisability, in the gas", "formula": "C2HF", "smiles": "C#CF", "about": "Each species is calculated as one molecule in vacuum, in its lowest form found. Molecules are chosen to fill series, and some have never been made.", "series": ["The ions of the acetylenes HC≡CX, in the gas"], "method": {"structure": "The lowest form found of the neutral, a singlet, from starts that the learned potential OrbMol-v2 proposed. It was relaxed in ωB97X-D3(BJ), in PySCF.", "cross_section": "The binary-encounter-Bethe (BEB) model of Kim and Rudd (Phys. Rev. A 50, 3954), a formula with no fitted constant, on the binding and kinetic energies of Hartree–Fock orbitals from PySCF 2.15.1. Those are in def2-TZVP. The level with the largest share (99%) of the orbital that ωB97X-D3(BJ)'s ion lacks is moved to ωB97M-V's vertical ionisation energy, as is any that lies above that, and the others keep Hartree–Fock's energies, which are often too deep. The rates depend strongly on those levels, so they're rougher than the peak. It's the total over all the ions that a collision gives, but leaves out excitation followed by autoionisation. Orbitals of like energies are listed together.", "on_G₀W₀'s_levels": "The same sum, on ωB97X-D3(BJ)'s orbitals in that basis, with their binding energies from PySCF's G₀W₀ (density-fitted, by analytic continuation), and with no level moved. Each estimates a band of the photoelectron spectrum, without spin–orbit coupling, though beyond about 20 eV a real band often breaks up into satellites. Levels that DFT puts deeper than 40 eV only keep DFT's energies, and are marked so. A level's make-up is Löwdin's, in the free atoms' orbitals.", "dipole_and_polarisability": "ωB97M-V without its VV10 term, in PySCF, with all electrons in x2c-TZVPPall and diffuse functions. The polarisability is the electronic part alone, from the dipole in small static fields."}, "checks_against_measurements": ["On 13 measured peak cross sections of main-group molecules (etchants, CO2 and halides of Si, Ga, Ge and Sn), BEB on Hartree–Fock's levels is off by a mean of 1.54 Å² (20.6%), and it misses the limits that were set beforehand (20% in values, 50% in their differences, and 85% of those with the right sign). Its mean signed error is -9.8%, and its largest is 3.71 Å². Its differences between related molecules are 38% off, and 10 of the 11 that are clearly not zero have the right sign. On those 13, BEB on G₀W₀'s levels is off by 22.7%, and misses the limits too. On 7 more (alcohols, oxides of nitrogen and C2H2), which are too few to judge, the two are off by 12.5% and 20.6%, or 16.1% and 19.5% with a rough value for SiMe4.", "The rates, and the cross sections away from the peak, aren't checked.", "On 240 measured photoelectron bands up to 20 eV, of 50 small closed-shell molecules with no metal (matched in order), G₀W₀ is off by a mean of 0.24 eV (1.6%) and at most 1.0 eV, which passes the limit of 3% that was set beforehand. On 58 measured first bands of closed shells, many with heavy atoms, G₀W₀ is off by a mean of 0.15 eV (1.3%) and at most 0.5 eV, which passes the limit of 3% that was set beforehand. Radicals' aren't checked.", "On 16 measured polarisabilities (of hydrides, halides, three metallocenes and OsO4), ωB97M-V is off by a mean of 0.31 Å³ (3.6%), which passes the limit of 6% that was set beforehand, as do its trends. Its mean signed error is -2.2%, and its largest is 0.93 Å³. Its differences between related molecules are 11% off, and 23 of the 23 that are clearly not zero have the right sign."], "vertical_ionisation_energy_eV": {"ωB97M-V": 11.22, "PBE0-D3(BJ)": 11.21, "r²SCAN-D4": 11.1, "B2GP-PLYP-D3(BJ)": 11.35, "CCSD(T)": 11.46}, "Hartree–Fock_orbitals_[binding_eV,kinetic_eV,electrons]": [[11.4, 36.7, 4, "moved to the ionisation energy"], [19.7, 35.6, 2], [20.7, 80.6, 4], [23.4, 77.3, 2], [28.6, 53.8, 2], [46.4, 101.6, 2], [307.3, 435.9, 4], [717.9, 1013.4, 2]], "BEB_cross_section_Å²": {"12 eV": 0.143, "15 eV": 0.708, "20 eV": 1.48, "30 eV": 2.89, "50 eV": 4.28, "70 eV": 4.71, "100 eV": 4.75, "200 eV": 3.99, "500 eV": 2.46, "1000 eV": 1.52}, "its_peak": {"eV": 86, "Å²": 4.78}, "BEB_rate_coefficient_for_Maxwellian_electrons_m³_per_s": {"kT = 2 eV": {"value": 9.6e-17, "with_the_methods'_highest_and_lowest_ionisation_energies": [8.2e-17, 1e-16]}, "kT = 3 eV": {"value": 8.4e-16, "with_the_methods'_highest_and_lowest_ionisation_energies": [7.5e-16, 8.8e-16]}, "kT = 5 eV": {"value": 5.6e-15, "with_the_methods'_highest_and_lowest_ionisation_energies": [5.2e-15, 5.8e-15]}, "kT = 10 eV": {"value": 3e-14, "with_the_methods'_highest_and_lowest_ionisation_energies": [2.8e-14, 3e-14]}}, "on_G₀W₀'s_levels": {"G₀W₀_levels_[binding_eV,kinetic_eV,electrons,make-up]": [[11.4, 41.3, 4, "83% C 2p"], [18.3, 37.0, 2, "51% C 2p, 30% H 1s"], [18.3, 77.6, 4, "83% F 2p"], [21.4, 79.6, 2, "66% F 2p"], [25.2, 55.3, 2, "62% C 2s, 23% C 2p"], [40.3, 101.6, 2, "76% F 2s"], [281.0, 435.3, 4, "99% C 1s", "DFT's"], [676.0, 1012.8, 2, "100% F 1s", "DFT's"]], "BEB_cross_section_Å²": {"12 eV": 0.102, "15 eV": 0.614, "20 eV": 1.43, "30 eV": 3.0, "50 eV": 4.5, "70 eV": 4.98, "100 eV": 5.03, "200 eV": 4.24, "500 eV": 2.62, "1000 eV": 1.63}, "its_peak": {"eV": 88, "Å²": 5.06}, "BEB_rate_coefficient_for_Maxwellian_electrons_m³_per_s": {"kT = 2 eV": 8.2e-17, "kT = 3 eV": 7.5e-16, "kT = 5 eV": 5.3e-15, "kT = 10 eV": 3e-14}, "agreement": "Its first level, at 11.37 eV, is 1% above ωB97M-V's vertical ionisation energy. Its peak is 6% above that on Hartree–Fock's levels, and its rate at kT = 3 eV is 10% below theirs."}, "in_ωB97M-V": {"dipole_moment_D": 0.65, "mean_polarisability_Å³": 3.57}, "atoms_in_ωB97X-D3(BJ)_Å": "C 0.000 0.000 0.000; C 1.190 0.063 -0.015; F 2.467 0.131 -0.031; H -1.063 -0.056 0.013", "run_times": ["ωB97X-D3(BJ) relaxations of a neutral species, with its vibrations, and its single points in four functionals and with spin–orbit coupling, and its ions at that structure, its Hartree–Fock orbitals and its dipole in small fields, in PySCF (4 atoms): 72 s on 4 vCPUs (AMD EPYC).", "ωB97X-D3(BJ) single points of a neutral and its cation, with the neutral's Hartree–Fock orbitals and G0W0 levels, in PySCF (4 atoms): 13 s on 4 vCPUs (AMD EPYC)."]}